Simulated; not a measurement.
{"formula": "Y4CoZn", "space_group": "C2/c", "property": "relaxed structure and formation energy", "method": {"name": "r²SCAN", "program": "dft", "known_error": "On magnetic metals in our tests, it missed measured formation enthalpies by 0.08 eV per atom and volumes by 2% on average. Its competing phases and elements may have used any of our builds. Put on one zero, their energies agreed within 0.13 meV per atom in nine of ten, but about one magnetic run in fifty ended in another state."}, "notes": ["A learned potential took the relaxation's first steps, and DFT finished it. No distortion of lower symmetry was looked for, except any that an order of spins or orbitals brings, so the crystal may be unstable against one.", "The hull is built from a list of measured and predicted phases of these elements, in the same method. Most of those were relaxed by a learned potential and then loosely by DFT, which in a few left the potential's cell as it was.", "In our tests the cohesive energies of 22 transition metals missed by 0.4 eV per atom on average, and a compound carries its elements' errors in proportion.", "The states at the Fermi level are averaged over about 0.1 eV.", "A label such as Y1 counts that element's sites, in the structure's order.", "The formation energy is relative to hcp Y (ferromagnetic in r²SCAN, unlike the real metal; the moments lower that metal by about 40 meV per Y atom), ferromagnetic fcc Co (lower in r²SCAN than its usual form) and hcp Zn.", "Our list of phases has no other structure of this formula, so none was compared.", "r²SCAN puts the magnetic metals Cr, Fe and Co too low in energy beside many of their compounds, so one that has been made can seem unstable, most of all where that element is among its competing phases. In our tests, the formation energies of CoSb, Co₂P, Zr₂Co, HfCo₂, FeGe, FeSi and Cr₃Si lay about 0.1 to 0.2 eV per atom above measured ones, but those of Pt's alloys with Cr or Fe (CrPt₃, FePt, FePt₃ and Fe₃Pt) lay about as far below.", "r²SCAN can give a metal moments that are too large, or that the real one lacks, and can choose the wrong order."], "caution": "Some of these results are doubtful; see the notes after them.", "structure": {"cell": {"a": 8.325, "b": 12.337, "c": 6.229, "beta": 104.87}, "sites": [["Y", "8f", 0.1035, 0.1707, 0.0363], ["Y", "8f", 0.2079, 0.4201, 0.4179], ["Co", "4e", 0, 0.0032, 0.25], ["Zn", "4e", 0, 0.6292, 0.25]], "relaxed_in": "r²SCAN", "before_relaxation": {"source": "a calculated one from the Alexandria database", "space_group": "C2/c", "cell": {"a": 8.538, "b": 12.238, "c": 6.089, "beta": 105.26}, "sites": [["Y", "8f", 0.1031, 0.1676, 0.0364], ["Y", "8f", 0.2059, 0.4173, 0.4094], ["Co", "4e", 0, 0.002, 0.25], ["Zn", "4e", 0, 0.6268, 0.25]]}}, "values": {"formation_energy_eV_per_atom": -0.124, "energy_above_hull_meV_per_atom": 52, "cohesive_energy_eV_per_atom": 3.9, "band_gap_eV": 0.0, "states_at_fermi_level_per_eV_per_atom": 0.72, "unenhanced_sommerfeld_coefficient_mJ_per_K2_per_mol_of_atoms": 1.7, "density_g_per_cm3": 5.16, "volume_Å3_per_atom": 25.76, "magnetic_order": "antiferromagnetic", "kind_of_order_is_decided_in_this_method": true, "net_moment_μB_per_formula_unit": 0.0, "dimensions_of_bonding": 3, "is_polar": false, "nearest_neighbours_Å": {"Y–Co": 2.72, "Y–Zn": 3.04}, "neighbours": {"Y1": "2 Co at 2.72 and 2.78 Å, 2 Zn at 3.04 and 3.27 Å and 8 Y at 3.25 to 3.85 Å", "Y2": "2 Co at 2.92 and 3.06 Å, 2 Zn at 3.08 and 3.13 Å and 8 Y at 3.38 to 3.85 Å", "Co": "8 Y at 2.72 to 3.06 Å and 2 Co at 3.12 Å", "Zn": "8 Y at 3.04 to 3.27 Å"}, "lowest_mixture_of_other_formulas": [{"formula": "Y2Zn", "space_group": "Pnma", "share_of_atoms": 0.5, "formation_energy_eV_per_atom": -0.273, "structure_is_from": "OQMD"}, {"formula": "YCo", "space_group": "R-3m", "share_of_atoms": 0.333, "formation_energy_eV_per_atom": -0.116, "structure_is_from": "the Materials Project"}, {"formula": "Y", "share_of_atoms": 0.167}], "energy_above_that_mixture_meV_per_atom": 52}, "notes_on_the_results": {"notes": ["In its magnetic order, a distortion shifts atoms by up to 0.02 Å, which is averaged out in the structure that is given."]}, "run_times": {"relaxation_and_ground_state": ["The learned potential PET-OMat, first guess at the structure, which DFT may not use (12 atoms): 11 s on 4 vCPUs (AMD EPYC).", "r²SCAN single point (12 atoms, 30 k-points, spin-polarised): 29 s on 4 vCPUs (AMD EPYC).", "r²SCAN single point, 18 runs: from 9 s (12 atoms, 160 k-points, light settings) to 1.9 min (24 atoms, 162 k-points, spin-polarised) on 16 vCPUs (AMD EPYC), summing to 13 min.", "r²SCAN relaxation, 2 runs (spin-polarised): 33 s (12 atoms, 150 k-points, 7 steps) and 90 s (24 atoms, 72 k-points, 5 steps) on 16 vCPUs (AMD EPYC).", "r²SCAN single point with band energies (24 atoms, 162 k-points, bands at 244 k-points, spin-polarised): 3.9 min on 16 vCPUs (AMD EPYC).", "Together these used 5.1 vCPU-hours."]}}